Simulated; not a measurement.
{"formula": "BaSrMg2Bi4", "space_group": "I4mm", "property": "optical response and colour of a metal", "method": {"name": "r²SCAN+rVV10", "program": "dft", "known_error": "In our tests on 21 metals, its reflectance near 633 nm missed the measured one by 4 percentage points in the median, but by 19 to 28 in copper, TiN and AuAl₂, and in an earlier test by 38 in VN."}, "notes": ["The spectrum is that of independent particles, without local fields or spin–orbit coupling. The free electrons' damping isn't calculated, but taken as 0.1 eV. The transitions between bands are smeared by 0.1 eV, and their lifetimes, which would smooth peaks and dips, are left out.", "A reflectance is a flat surface's at normal incidence, and the colour is that of its mirror reflection in daylight. They and ε are means over polarisations. The film is free-standing and has that mean ε, and the sunlight is AM1.5G. The sphere is far smaller than the wavelength, and a value for a range is a mean over photon energy. The dip is the lowest clear local minimum from 390 to 750 nm, and its place is only rough.", "The lowest plasmon is taken as the first energy at which ε₁ rises through zero with an ε₂ under 2, or under 5 if that zero is sharp. The strongest peak of energy loss can lie far higher."], "caution": "The crystal's structure or ground state is in some doubt; see the notes after the results.", "values": {"unscreened_plasma_energy_of_free_electrons_eV": 3.8, "least_unscreened_plasma_energy_over_polarisations_eV": 0.26, "polarisation_of_plasmon_and_onset": "across c", "lowest_plasmon_eV": 1.68, "interband_onset_eV": null, "width_of_clear_window_above_plasmon_eV": 0.0, "reflectance_percent": {"450 nm": 42, "550 nm": 31, "633 nm": 23, "650 nm": 22}, "permittivity_at_633_nm": {"ε1": 8.0, "ε2": 3.4}, "dip_in_reflectance": {"wavelength_nm": 680, "reflectance_percent": 21}, "interband_ε2": {"0.5 eV": 6.0, "0.75 eV": 7.0, "1 eV": 2.4, "1.25 eV": 2.0, "1.5 eV": 2.1, "2 eV": 3.3, "3 eV": 15, "5 eV": 8.1}, "colour_CIELAB": {"L*": 62, "a*": -3, "b*": -14, "C*": 14}, "sunlight_absorbed_by_an_opaque_piece_percent": 53, "daylight_through_a_10_nm_film_percent": 51, "width_of_hyperbolic_range_eV": 1.24, "absorption_of_a_small_sphere_in_water_um2_per_um3": {"400 to 700 nm": 8.3, "700 to 1350 nm": 14}, "mean_interband_ε2_from_800_to_2500_nm": 3.5}, "structure": {"cell": {"a": 4.634, "c": 24.392}, "sites": [["Ba", "2a", 0, 0, 0], ["Sr", "2a", 0, 0, 0.2231], ["Mg", "4b", 0, 0.5, 0.3586], ["Bi", "2a", 0, 0, 0.4334], ["Bi", "2a", 0, 0, 0.7825], ["Bi", "4b", 0, 0.5, 0.1152]], "relaxed_in": "r²SCAN+rVV10", "starting_structure": "a calculated one from the Open Quantum Materials Database"}, "ground_state": {"method": "r²SCAN+rVV10", "program": "dft", "energy_above_hull_meV_per_atom": 12, "magnetic_order": "none"}, "notes_on_the_results": {"notes": ["The free electrons' plasma energy is 3.80 eV (4.6 across c and 0.3 along c). The plasmon is given for light polarised across c, where the crystal conducts best. With the transitions between bands, the lowest plasmon lies at 1.68 eV, where that polarisation's ε₁ rises through zero and ε₂, with the free electrons' part, is 2.4. With such a loss a zero counts only if its width is under a fifth of its energy, and this one's width is 0.28 eV, which depends on the assumed damping. By axis, the lowest plasmons are: 1.68 eV across c and none under 8 eV (a zero at 3.80 eV is too damped) along c.", "Up to 8 eV, the mean ε₂ of the transitions between bands has a local peak of 18 at 3.3 eV. For light polarised across c, the ε₂ of the transitions between bands is already over 1 at 0.3 eV, the lowest energy that is looked at, so no onset is given. It is over 1 at the plasmon, so no clear window, in which it would stay under 1, opens there.", "At 633 nm, by axis, ε is 4.4 + 2.7i across c and 15 + 4.7i along c. Depending on the polarisation, it reflects 17% across c and 36% along c, a contrast of 19 points.", "Between 0.5 and 5 eV, a small sphere of it in water absorbs with its most prominent peak at 1.51 eV, where its cross-section for each volume is 40 μm² per μm³ and ε is −3.3 + 2.7i for the polarisation that absorbs most. By 5 eV that cross-section has risen further, to 74. The sphere's plasmon needs ε₁ near −3.5 and a small ε₂.", "From 0.3 eV, the lowest energy that is looked at, to 1.54 eV the crystal is hyperbolic: ε₁ is negative for one polarisation and positive for another, and in both larger in size than ε₂. The loss matters least at 0.55 eV, where ε is −88 + 20i across c and 12 + 0.29i along c. Its upper end is set by the negative ε₁, and just beyond it ε is −2.5 + 2.6i across c.", "The remaining notes are on the crystal's structure and ground state.", "The ground state's bands, in r²SCAN+rVV10, touch or overlap only slightly, and that functional can close a real gap."]}, "run_times": {"this_property": ["r²SCAN+rVV10 single point with independent-particle optics (8 atoms, 256 k-points, 128-point k-mesh for the optics, 131 bands, k·p interpolation between the k-points): 1.8 min on 4 vCPUs (AMD EPYC)."]}}